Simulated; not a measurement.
{"formula": "Ca2YbRuO6", "space_group": "P2_1/c", "property": "magnetic ordering temperature, exchange couplings and magnons", "method": {"name": "r²SCAN linear response, with a classical Monte Carlo", "program": "The DFT code and UppASD 6.0.2", "known_error": "On insulators it came within a fifth of the measured ordering temperature for 10 of 16 in our first test, but within a quarter for only 3 of 11 in a second, where it gave 0.5 to 5 times the measured one."}, "notes": ["The spins are turned slightly, with all the electrons free to relax, and the energy is mapped on E = −Σ J e·e over pairs of unit vectors, so a positive J favours parallel spins.", "The response is on a k-mesh of 108 points, with 212 empty bands and a smearing of 0.05 eV.", "The Curie–Weiss temperature is much rougher than an ordering temperature, and can have the wrong sign where couplings compete.", "An element's sites are numbered as they come in the structure.", "The remaining notes are on the crystal's structure and ground state.", "r²SCAN binds trivalent Yb too weakly, by about 0.6 eV for each Yb atom beyond its usual error, and divalent YbCl₂ by 0.4, in our tests against measurement. It also puts Yb's filled 4f levels too high, which narrows the gap of a compound of divalent Yb or closes it.", "Beside the open 4f shell of trivalent Ce, Eu or Yb, the gap in r²SCAN usually opens at the 4f levels, and was 4 to 8 times too narrow in our tests on five oxides.", "With spin–orbit coupling a gap in r²SCAN is usually too narrow, so it needn't be nearer the real one than the gap without.", "The magnetic orders were compared without spin–orbit coupling, which is strong on Ru, and can change which is lowest.", "r²SCAN can choose the wrong magnetic order, or give one to a crystal that really has none."], "caution": "Some of these results are doubtful; see the notes after them.", "structure": {"cell": {"a": 5.507, "b": 5.728, "c": 9.623, "beta": 124.75}, "sites": [["Ca", "4e", 0.264, 0.0568, 0.7486], ["Yb", "2a", 0, 0, 0], ["Ru", "2d", 0.5, 0, 0.5], ["O", "4e", 0.1602, 0.0397, 0.2658], ["O", "4e", 0.2653, 0.6872, 0.052], ["O", "4e", 0.3762, 0.2165, 0.0582]], "relaxed_in": "r²SCAN", "starting_structure": "a calculated one from the Open Quantum Materials Database"}, "values": {"neel_temperature_K": null}, "ground_state": {"method": "r²SCAN", "program": "dft", "energy_above_hull_meV_per_atom": 0, "magnetic_order": "antiferromagnetic"}, "notes_on_the_results": {"notes": ["Because of the f moments of Yb, none of the figures below is given as a value.", "In this calculation it is an insulator. Its spins are Yb 0.96 and Ru 2.87 μB, with what they induce around them. The moments on O1 (0.11 μB) and O2 (0.10 μB) count as induced, and not as spins. Spin–orbit coupling is left out, and the functional describes the f moments of Yb badly, so what follows may be far from the truth.", "The chief couplings in meV, each with the first atom's number of such neighbours and how their spins lie: Yb–Ru +0.89 (2 at 3.95 Å, parallel), −3.97 (2 at 3.97 Å, opposed), −2.11 (2 at 3.97 Å, opposed); Ru–Ru −2.77 (2 at 5.51 Å, parallel), −2.80 (8 at 5.60 Å, opposed), −4.65 (2 at 5.73 Å, parallel), −0.59 (2 at 7.95 Å, parallel), −0.08 (2 at 7.95 Å, parallel).", "All of one atom's couplings add up to: Yb +14.5, Ru +20.0 meV. In such a sum each counts as positive where it favours this order. The model fades them out between 7 and 14 Å, and each sum is of the faded ones, though the chief couplings are given whole. In the model, parallel spins lie 24 meV per spin above this order, with the structure held.", "In the model this order is stable against every small turn, so no spiral, canting or other order lies lower.", "In a classical Monte Carlo (UppASD) it orders at 43 K, against 68 K in mean field. Couplings that oppose this order cancel 33% of those that favour it. The Monte Carlo's figure is sensitive to errors in that share. The Curie–Weiss temperature is −160 K.", "Magnons, by UppASD's linear spin-wave theory without anisotropy: their band is 31 meV wide, and long waves travel at 11 km/s in the fastest direction and 4.1 in the slowest.", "In our tests this response put near neighbours' couplings up to about 4 meV too far in favour of the order that it started from. With couplings as weak as these, that can decide whether the order is stable, and raise its temperature and its magnons' energies and speeds.", "With the same couplings, quantum spins that all had one S would have mean-field and Curie–Weiss temperatures (S + 1)/S times as large as these classical ones. But the model's moments differ in size, and if the real spins do too, no such factor holds."]}, "run_times": {"this_property": ["r²SCAN single point (20 atoms, 64 k-points, spin-polarised, light settings): 44 s on 16 vCPUs (AMD EPYC).", "r²SCAN single point with exchange couplings (20 atoms, 108 k-points, spin-polarised): 18 min on 16 vCPUs (AMD EPYC).", "UppASD, classical Heisenberg Monte Carlo temperature scan with the model's ground state and spin waves (4 spins and 356 couplings per cell, supercells of some thousands of spins): 17 s on 16 vCPUs (Intel Xeon).", "Together these used 5.0 vCPU-hours."]}}